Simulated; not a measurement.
{"series": "exchange with a surface group, as the face changes (reaction: H₂(g) + Br* → H* + HBr(g); crystal: Ge; cover of the other sites: Br; at a surface Ge atom)", "what_changes": "the face", "about": "These values are gathered from the members' own records, and the series may have further members that aren't given here. A pair of members is compared in the methods that have both. The methods disagree on it if two put it in opposite orders, each by more than any stated margin, and it's otherwise too close to tell if one is within that margin. Signs are counted likewise. A percentage is null where the mean size is within the margin. Agreement between methods doesn't show that they're right.", "quantities": [{"quantity": "the barrier from the lowest earlier minimum on the surface to the saddle, in eV", "methods_and_checks": ["Plane-wave PAW DFT on slabs in the DFT code, with no zero-point terms. A learned potential proposed the structures, r²SCAN+rVV10 converged them, and any other method is a single point on those. This sort of step hasn't been checked against measurements. Where 17 of our saddles' energies from the gas were set against experiments, mostly for small molecules on silicon and metals, r²SCAN+rVV10 was off by 0.38 eV on average (70% of their mean size), and too low in 16. On the same structures the error was 0.30 eV (55%) in rev-vdW-DF2, 0.28 eV (51%) in RPBE. RPBE has no dispersion term, so can put a state that dispersion binds, as it does a large adsorbed molecule, far too high. The methods' agreement is therefore also counted without it. A value “on a cluster” is a hybrid's on the slab, corrected to the named method on a cluster that is cut from it, and so isn't independent of that hybrid's."], "members": [{"member": "(001)-2×1", "r²SCAN+rVV10": 1.79, "CCSD(T) on a cluster": 1.99, "HSE06-D3(BJ)": 1.8, "rev-vdW-DF2": 1.75, "RPBE": 2.18, "ωB97M-V": 1.91}, {"member": "(111)", "note": "Its own record lists a doubt.", "CCSD(T) on a cluster": 1.85, "HSE06-D3(BJ)": 1.58, "rev-vdW-DF2": 1.36, "RPBE": 1.28, "ωB97M-V on a cluster": 1.81}]}, {"quantity": "the largest rise on the whole way from the reactants to the products, any desorption included, in eV", "methods_and_checks": ["Plane-wave PAW DFT on slabs in the DFT code, with no zero-point terms. A learned potential proposed the structures, r²SCAN+rVV10 converged them, and any other method is a single point on those. This sort of step hasn't been checked against measurements. Where 17 of our saddles' energies from the gas were set against experiments, mostly for small molecules on silicon and metals, r²SCAN+rVV10 was off by 0.38 eV on average (70% of their mean size), and too low in 16. On the same structures the error was 0.30 eV (55%) in rev-vdW-DF2, 0.28 eV (51%) in RPBE. RPBE has no dispersion term, so can put a state that dispersion binds, as it does a large adsorbed molecule, far too high. The methods' agreement is therefore also counted without it. A value “on a cluster” is a hybrid's on the slab, corrected to the named method on a cluster that is cut from it, and so isn't independent of that hybrid's."], "members": [{"member": "(001)-2×1", "r²SCAN+rVV10": 1.79, "CCSD(T) on a cluster": 1.99, "HSE06-D3(BJ)": 1.8, "rev-vdW-DF2": 1.75, "RPBE": 2.18, "ωB97M-V": 1.91}, {"member": "(111)", "note": "Its own record lists a doubt.", "r²SCAN+rVV10": 2.08, "CCSD(T) on a cluster": 2.42, "HSE06-D3(BJ)": 2.13, "rev-vdW-DF2": 2.0, "RPBE": 2.26, "ωB97M-V on a cluster": 2.36}], "agreement": {"margin": 0.03, "all methods but CCSD(T) on a cluster and RPBE and ωB97M-V on a cluster": {"on_each_member's_sign": {"agree": 2, "disagree": 0}, "on_each_pair's_order": {"agree": 1, "disagree": 0}}, "all methods": {"on_each_member's_sign": {"agree": 2, "disagree": 0}, "on_each_pair's_order": {"agree": 1, "disagree": 0}}, "HSE06-D3(BJ) against r²SCAN+rVV10": {"on_each_member's_sign": {"agree": 2, "disagree": 0}, "on_each_pair's_order": {"agree": 1, "disagree": 0}, "mean_difference": 0.03, "mean_absolute_difference_as_percent_of_the_mean_size": 1.6, "mean_absolute_difference_in_changes_between_members_as_percent_of_their_mean_size": 13.8}, "rev-vdW-DF2 against r²SCAN+rVV10": {"on_each_member's_sign": {"agree": 2, "disagree": 0}, "on_each_pair's_order": {"agree": 1, "disagree": 0}, "mean_difference": -0.06, "mean_absolute_difference_as_percent_of_the_mean_size": 3.1, "mean_absolute_difference_in_changes_between_members_as_percent_of_their_mean_size": 13.8}, "CCSD(T) on a cluster against r²SCAN+rVV10": {"on_each_member's_sign": {"agree": 2, "disagree": 0}, "on_each_pair's_order": {"agree": 1, "disagree": 0}, "mean_difference": 0.27, "mean_absolute_difference_as_percent_of_the_mean_size": 14.0, "mean_absolute_difference_in_changes_between_members_as_percent_of_their_mean_size": 48.3}, "RPBE against r²SCAN+rVV10": {"on_each_member's_sign": {"agree": 2, "disagree": 0}, "on_each_pair's_order": {"agree": 1, "disagree": 0}, "mean_difference": 0.285, "mean_absolute_difference_as_percent_of_the_mean_size": 14.7, "mean_absolute_difference_in_changes_between_members_as_percent_of_their_mean_size": 72.4}}}, {"quantity": "the saddle's energy from the gas, in eV", "methods_and_checks": ["Plane-wave PAW DFT on slabs in the DFT code, with no zero-point terms. A learned potential proposed the structures, r²SCAN+rVV10 converged them, and any other method is a single point on those. This sort of step hasn't been checked against measurements. Where 17 of our saddles' energies from the gas were set against experiments, mostly for small molecules on silicon and metals, r²SCAN+rVV10 was off by 0.38 eV on average (70% of their mean size), and too low in 16. On the same structures the error was 0.30 eV (55%) in rev-vdW-DF2, 0.28 eV (51%) in RPBE. RPBE has no dispersion term, so can put a state that dispersion binds, as it does a large adsorbed molecule, far too high. The methods' agreement is therefore also counted without it. A value “on a cluster” is a hybrid's on the slab, corrected to the named method on a cluster that is cut from it, and so isn't independent of that hybrid's."], "members": [{"member": "(001)-2×1", "r²SCAN+rVV10": 1.76, "CCSD(T) on a cluster": 1.94, "HSE06-D3(BJ)": 1.75, "rev-vdW-DF2": 1.72, "RPBE": 2.21, "ωB97M-V": 1.86}, {"member": "(111)", "note": "Its own record lists a doubt.", "r²SCAN+rVV10": 2.08, "CCSD(T) on a cluster": 2.42, "HSE06-D3(BJ)": 2.13, "rev-vdW-DF2": 2.0, "RPBE": 2.26, "ωB97M-V on a cluster": 2.36}], "agreement": {"margin": 0.03, "all methods but CCSD(T) on a cluster and RPBE and ωB97M-V on a cluster": {"on_each_member's_sign": {"agree": 2, "disagree": 0}, "on_each_pair's_order": {"agree": 1, "disagree": 0}}, "all methods": {"on_each_member's_sign": {"agree": 2, "disagree": 0}, "on_each_pair's_order": {"agree": 1, "disagree": 0}}, "HSE06-D3(BJ) against r²SCAN+rVV10": {"on_each_member's_sign": {"agree": 2, "disagree": 0}, "on_each_pair's_order": {"agree": 1, "disagree": 0}, "mean_difference": 0.02, "mean_absolute_difference_as_percent_of_the_mean_size": 1.6, "mean_absolute_difference_in_changes_between_members_as_percent_of_their_mean_size": 18.7}, "rev-vdW-DF2 against r²SCAN+rVV10": {"on_each_member's_sign": {"agree": 2, "disagree": 0}, "on_each_pair's_order": {"agree": 1, "disagree": 0}, "mean_difference": -0.06, "mean_absolute_difference_as_percent_of_the_mean_size": 3.1, "mean_absolute_difference_in_changes_between_members_as_percent_of_their_mean_size": 12.5}, "CCSD(T) on a cluster against r²SCAN+rVV10": {"on_each_member's_sign": {"agree": 2, "disagree": 0}, "on_each_pair's_order": {"agree": 1, "disagree": 0}, "mean_difference": 0.26, "mean_absolute_difference_as_percent_of_the_mean_size": 13.5, "mean_absolute_difference_in_changes_between_members_as_percent_of_their_mean_size": 50.0}, "RPBE against r²SCAN+rVV10": {"on_each_member's_sign": {"agree": 2, "disagree": 0}, "on_each_pair's_order": {"agree": 1, "disagree": 0}, "mean_difference": 0.315, "mean_absolute_difference_as_percent_of_the_mean_size": 16.4, "mean_absolute_difference_in_changes_between_members_as_percent_of_their_mean_size": 84.4}}}, {"quantity": "the reaction energy, in eV", "methods_and_checks": ["Plane-wave PAW DFT on slabs in the DFT code, with no zero-point terms. A learned potential proposed the structures, r²SCAN+rVV10 converged them, and any other method is a single point on those. This sort of step hasn't been checked against measurements. Where 17 of our saddles' energies from the gas were set against experiments, mostly for small molecules on silicon and metals, r²SCAN+rVV10 was off by 0.38 eV on average (70% of their mean size), and too low in 16. On the same structures the error was 0.30 eV (55%) in rev-vdW-DF2, 0.28 eV (51%) in RPBE. RPBE has no dispersion term, so can put a state that dispersion binds, as it does a large adsorbed molecule, far too high. The methods' agreement is therefore also counted without it. A value “on a cluster” is a hybrid's on the slab, corrected to the named method on a cluster that is cut from it, and so isn't independent of that hybrid's."], "members": [{"member": "(001)-2×1", "r²SCAN+rVV10": 0.73, "CCSD(T) on a cluster": 0.64, "HSE06-D3(BJ)": 0.76, "rev-vdW-DF2": 0.75, "RPBE": 0.42, "ωB97M-V": 0.64}, {"member": "(111)", "note": "Its own record lists a doubt.", "r²SCAN+rVV10": 0.69, "CCSD(T) on a cluster": 0.69, "HSE06-D3(BJ)": 0.72, "rev-vdW-DF2": 0.7, "RPBE": 0.29, "ωB97M-V on a cluster": 0.69}], "agreement": {"margin": 0.03, "all methods but CCSD(T) on a cluster and RPBE and ωB97M-V on a cluster": {"on_each_member's_sign": {"agree": 2, "disagree": 0}, "on_each_pair's_order": {"agree": 1, "disagree": 0}}, "all methods": {"on_each_member's_sign": {"agree": 2, "disagree": 0}, "on_each_pair's_order": {"agree": 0, "disagree": 1}}, "HSE06-D3(BJ) against r²SCAN+rVV10": {"on_each_member's_sign": {"agree": 2, "disagree": 0}, "on_each_pair's_order": {"agree": 1, "disagree": 0}, "mean_difference": 0.03, "mean_absolute_difference_as_percent_of_the_mean_size": 4.2, "mean_absolute_difference_in_changes_between_members_as_percent_of_their_mean_size": 0.0}, "rev-vdW-DF2 against r²SCAN+rVV10": {"on_each_member's_sign": {"agree": 2, "disagree": 0}, "on_each_pair's_order": {"agree": 1, "disagree": 0}, "mean_difference": 0.015, "mean_absolute_difference_as_percent_of_the_mean_size": 2.1, "mean_absolute_difference_in_changes_between_members_as_percent_of_their_mean_size": 25.0}, "CCSD(T) on a cluster against r²SCAN+rVV10": {"on_each_member's_sign": {"agree": 2, "disagree": 0}, "on_each_pair's_order": {"agree": 0, "disagree": 1}, "mean_difference": -0.045, "mean_absolute_difference_as_percent_of_the_mean_size": 6.3, "mean_absolute_difference_in_changes_between_members_as_percent_of_their_mean_size": 225.0}, "RPBE against r²SCAN+rVV10": {"on_each_member's_sign": {"agree": 2, "disagree": 0}, "on_each_pair's_order": {"agree": 1, "disagree": 0}, "mean_difference": -0.355, "mean_absolute_difference_as_percent_of_the_mean_size": 50.0, "mean_absolute_difference_in_changes_between_members_as_percent_of_their_mean_size": 225.0}}}]}